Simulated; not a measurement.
{"formula": "Ta6WMo5", "space_group": "Immm", "property": "optical response and colour of a metal", "method": {"name": "r²SCAN", "program": "dft", "known_error": "In our tests on 21 metals, its reflectance near 633 nm missed the measured one by 4 percentage points in the median, but by 19 to 28 in copper, TiN and AuAl₂, and in an earlier test by 38 in VN."}, "notes": ["The spectrum is that of independent particles, without local fields or spin–orbit coupling. The free electrons' damping isn't calculated, but taken as 0.1 eV. The transitions between bands are smeared by 0.1 eV, and their lifetimes, which would smooth peaks and dips, are left out.", "A reflectance is a flat surface's at normal incidence, and the colour is that of its mirror reflection in daylight. They and ε are means over polarisations. The film is free-standing and has that mean ε, and the sunlight is AM1.5G. The sphere is far smaller than the wavelength, and a value for a range is a mean over photon energy. The dip is the lowest clear local minimum from 390 to 750 nm, and its place is only rough.", "The lowest plasmon is taken as the first energy at which ε₁ rises through zero with an ε₂ under 2, or under 5 if that zero is sharp. The strongest peak of energy loss can lie far higher. Over 8 eV ε₁ often grazes zero, so the plasmon can be many eV wide, and another zero could have counted. Its energy hasn't been tested against measurement."], "structure": {"cell": {"a": 4.548, "b": 6.432, "c": 13.645}, "sites": [["Ta", "4g", 0, 0.2508, 0], ["Ta", "8l", 0, 0.2496, 0.333], ["W", "2b", 0, 0.5, 0.5], ["Mo", "2c", 0.5, 0.5, 0], ["Mo", "4i", 0, 0, 0.1661], ["Mo", "4j", 0.5, 0, 0.3331]], "relaxed_in": "r²SCAN", "starting_structure": "a calculated one from the Alexandria database"}, "values": {"unscreened_plasma_energy_of_free_electrons_eV": 7.63, "least_unscreened_plasma_energy_over_polarisations_eV": 7.35, "polarisation_of_plasmon_and_onset": "none, as they are those of the mean ε", "lowest_plasmon_eV": 14.93, "interband_onset_eV": null, "reflectance_percent": {"450 nm": 49, "550 nm": 49, "633 nm": 54, "650 nm": 55}, "permittivity_at_633_nm": {"ε1": -2.9, "ε2": 16}, "dip_in_reflectance": {"wavelength_nm": 480, "reflectance_percent": 48}, "interband_ε2": {"0.5 eV": 43, "0.75 eV": 31, "1 eV": 27, "1.25 eV": 27, "1.5 eV": 21, "2 eV": 15, "3 eV": 19, "5 eV": 19}, "plasmonic_quality_−ε1/ε2_at_633_nm": 0.18, "colour_CIELAB": {"L*": 76, "a*": 3, "b*": 1, "C*": 3}, "sunlight_absorbed_by_an_opaque_piece_percent": 34, "daylight_through_a_10_nm_film_percent": 27, "width_of_hyperbolic_range_eV": 0.0, "absorption_of_a_small_sphere_in_water_um2_per_um3": {"400 to 700 nm": 14, "700 to 1350 nm": 4.2}, "mean_interband_ε2_from_800_to_2500_nm": 29}, "ground_state": {"method": "r²SCAN", "program": "dft", "energy_above_hull_meV_per_atom": 3, "magnetic_order": "none"}, "notes_on_the_results": {"notes": ["The free electrons' plasma energy is 7.63 eV (7.3 along a, 7.9 along b and 7.6 along c). The mean ε₁ first rises through zero at 2.15 eV, but with an ε₂ of 16 that is too damped to count as a plasmon. The lowest zero that is sharp, or has little loss, is the plasmon at 14.93 eV.", "Up to 8 eV, the mean ε₂ of the transitions between bands has a local peak of 22 at 4.4 eV. It is already over 1 at 0.3 eV, the lowest energy that is looked at, so no onset is given. A clear window, in which it stays under 1 just above the plasmon, is looked for only where the plasmon lies under 5 eV.", "The absorption of a small sphere of it in water has no strong, clear peak between 0.5 and 5 eV, but rises to 29 μm² per μm³ by 5 eV. The sphere's plasmon needs ε₁ near −3.5 and a small ε₂."]}, "run_times": {"this_property": ["r²SCAN single point with independent-particle optics (12 atoms, 320 k-points, 160-point k-mesh for the optics, 204 bands, k·p interpolation between the k-points): 6.7 min on 4 vCPUs (AMD EPYC)."]}}